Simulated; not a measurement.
{"material": "amorphous Lu₀.₅Zr₀.₅O₁.₅N₀.₁₇ on Ge", "family": "amorphous insulators on silicon, germanium and other cubic channels", "design": {"channel": "Ge", "host": "Zr", "guest": "Lu", "share": 0.5, "nitrogen": 0.1}, "what": "one cell of amorphous Lu₀.₅Zr₀.₅O₁.₅N₀.₁₇", "formula": "Lu19Zr19N7O56", "method": "Quenched from the melt with the learned potential PET-MAD, which also gave the vibrations, and relaxed with its cell in r²SCAN (our DFT code). The gap with vibrations is from one snapshot, so its difference from the gap at rest is noisy. A gap is at Γ. It passes over one filled level for every 20 anions, and up to as many empty ones that are spread over fewer than ten atoms. The optical permittivity is from r²SCAN in VASP.", "check_against_measurements": {"summary": "This method failed its check, against internal photoemission from one group on 12 channels and photoemission from seven groups on silicon. Between channels, a change in the insulator's conduction edge over the channel's valence edge was 0.68 eV off (root mean square), where 0.5 was allowed and predicting no change gives 0.70. A change of insulator was 0.69 eV off for electrons, against 0.64, and 0.87 for holes, against 0.92. Without silica, both were about twice as far off as predicting no change. Against internal photoemission, the conduction edges of insulators other than silica lay 0.5 eV too low on silicon, on average, and 0.5 eV too high on germanium. Barriers for holes were 0.7 eV too high on average, and Al₂O₃'s and HfO₂'s on silicon 0.9 to 2.3 eV too high. Nine of the alloy channels weren't compared, SiGe among them. The channel's gap, which the barrier for electrons subtracts, is unchecked, as are the density, the permittivity and the bonds.", "properties": {}}, "caveats": ["By our own rule, a cell is partly crystallised if its cations' strongest Bragg peak is over half a perfect crystal's. Glassy ones have 0.15 to 0.4 of it, and some lie between.", "The hybrid's gaps of these glasses can miss those of real films by about 2 eV either way. Silica's is 9.9 eV against a measured 8.9 (Afanas'ev and Stesmans, 2000)."], "quench_ps": 13.8, "partly_crystallised": false, "density_g_cm3": 7.028, "optical_permittivity_zz": 4.29, "gap_ev": {"r2scan": 3.912, "hse06": 4.791, "dielectric_dependent_pbe0": 5.39, "dielectric_dependent_pbe0_with_vibrations": 5.218}, "cations": {"Lu": {"anions_around": 6.211, "median_bond_angstrom": 2.229}, "Zr": {"anions_around": 5.789, "median_bond_angstrom": 2.103}}, "largest_force_left_ev_angstrom": 0.063, "structure_from_learned_potential": {"lattice_angstrom": [[11.231, 0.0, 0.0], [0.0, 11.231, 0.0], [0.0, 0.0, 11.231]], "sites_fractional": [["O", 0.9535, 0.8228, 0.0062], ["Lu", 0.0939, 0.741, 0.3168], ["Lu", 0.3077, 0.5214, 0.4954], ["O", 0.9617, 0.8207, 0.5141], ["Lu", 0.6052, 0.9675, 0.5328], ["O", 0.2086, 0.6737, 0.1882], ["O", 0.6525, 0.6617, 0.4109], ["Lu", 0.1044, 0.868, 0.8548], ["O", 0.9473, 0.3612, 0.7874], ["O", 0.3793, 0.6571, 0.6413], ["Zr", 0.3202, 0.8221, 0.5587], ["O", 0.6632, 0.3558, 0.966], ["O", 0.4446, 0.3728, 0.1371], ["O", 0.9315, 0.9883, 0.8036], ["Zr", 0.1526, 0.1717, 0.9355], ["Lu", 0.8681, 0.8771, 0.673], ["O", 0.0556, 0.9251, 0.3185], ["O", 0.6163, 0.8593, 0.1885], ["Zr", 0.8192, 0.7174, 0.4463], ["O", 0.8022, 0.5141, 0.8477], ["N", 0.7714, 0.8988, 0.3891], ["Lu", 0.3193, 0.607, 0.8431], ["N", 0.9323, 0.5118, 0.0563], ["O", 0.3249, 0.1707, 0.0148], ["N", 0.2971, 0.9242, 0.2154], ["O", 0.7478, 0.4196, 0.4903], ["O", 0.596, 0.2938, 0.3531], ["O", 0.8388, 0.172, 0.9018], ["O", 0.7042, 0.9466, 0.9472], ["O", 0.2442, 0.3218, 0.8566], ["Zr", 0.8957, 0.9846, 0.984], ["Zr", 0.594, 0.8095, 0.0079], ["Zr", 0.2138, 0.0306, 0.3341], ["O", 0.9424, 0.2823, 0.563], ["O", 0.3067, 0.5046, 0.0054], ["O", 0.3303, 0.1578, 0.2896], ["O", 0.4522, 0.3912, 0.5347], ["Zr", 0.6284, 0.5357, 0.8849], ["O", 0.8269, 0.1349, 0.3511], ["Lu", 0.6606, 0.1485, 0.9444], ["O", 0.431, 0.5838, 0.3509], ["O", 0.2731, 0.9959, 0.5001], ["O", 0.9775, 0.3744, 0.3062], ["O", 0.9687, 0.7448, 0.7771], ["Zr", 0.31, 0.7959, 0.0908], ["Lu", 0.1246, 0.3696, 0.7182], ["N", 0.0807, 0.1772, 0.7672], ["Zr", 0.3827, 0.3478, 0.9669], ["Zr", 0.5529, 0.7103, 0.6808], ["Lu", 0.5411, 0.3076, 0.6946], ["O", 0.8179, 0.3174, 0.1404], ["Zr", 0.5255, 0.7449, 0.315], ["Zr", 0.8751, 0.3663, 0.9609], ["O", 0.0809, 0.0158, 0.9913], ["Lu", 0.0702, 0.6672, 0.6278], ["O", 0.1621, 0.5584, 0.7576], ["O", 0.8895, 0.614, 0.5786], ["Zr", 0.1711, 0.0804, 0.6434], ["Zr", 0.0932, 0.3295, 0.4351], ["O", 0.2505, 0.0274, 0.8077], ["N", 0.5256, 0.6968, 0.8573], ["O", 0.6019, 0.135, 0.123], ["O", 0.8474, 0.0503, 0.1425], ["Zr", 0.8685, 0.4915, 0.2194], ["Lu", 0.6271, 0.3288, 0.1669], ["O", 0.1754, 0.8465, 0.6749], ["O", 0.03, 0.2608, 0.0324], ["Lu", 0.9525, 0.204, 0.204], ["O", 0.4547, 0.7007, 0.134], ["Lu", 0.7401, 0.2321, 0.493], ["Lu", 0.8236, 0.454, 0.6586], ["Zr", 0.9279, 0.9976, 0.4281], ["Lu", 0.418, 0.0672, 0.1436], ["Lu", 0.5955, 0.4772, 0.4102], ["Lu", 0.4444, 0.2173, 0.4283], ["O", 0.547, 0.1561, 0.5744], ["O", 0.5072, 0.1647, 0.8328], ["O", 0.4629, 0.8999, 0.6913], ["O", 0.4705, 0.4364, 0.8344], ["Lu", 0.8925, 0.6586, 0.9418], ["O", 0.9233, 0.6499, 0.3132], ["N", 0.4413, 0.9237, 0.9935], ["Zr", 0.4209, 0.0026, 0.8352], ["O", 0.2054, 0.703, 0.4695], ["N", 0.4732, 0.8292, 0.4599], ["O", 0.2376, 0.4178, 0.3477], ["O", 0.728, 0.2802, 0.6938], ["Lu", 0.3263, 0.5168, 0.1995], ["O", 0.5653, 0.0564, 0.3604], ["O", 0.0755, 0.1565, 0.3497], ["O", 0.1206, 0.4729, 0.5476], ["O", 0.6336, 0.5458, 0.695], ["Zr", 0.9043, 0.1702, 0.7188], ["O", 0.2118, 0.2387, 0.5621], ["O", 0.6984, 0.8073, 0.6248], ["Zr", 0.7022, 0.0089, 0.2576], ["O", 0.7886, 0.0534, 0.595], ["O", 0.6884, 0.4963, 0.2366], ["O", 0.7092, 0.6654, 0.0006], ["O", 0.0113, 0.0393, 0.5851], ["O", 0.2401, 0.7608, 0.9267]]}, "structure_after_r2scan": {"lattice_angstrom": [[11.196, -0.137, 0.419], [-0.137, 11.258, 0.198], [0.419, 0.198, 11.366]], "sites_fractional": [["O", 0.9529, 0.8319, 0.0048], ["Lu", 0.1003, 0.748, 0.3209], ["Lu", 0.3062, 0.5217, 0.4934], ["O", 0.9295, 0.8273, 0.5524], ["Lu", 0.6005, 0.9534, 0.5303], ["O", 0.2093, 0.6748, 0.1905], ["O", 0.6527, 0.6471, 0.431], ["Lu", 0.0949, 0.8784, 0.8566], ["O", 0.9362, 0.3651, 0.7924], ["O", 0.3685, 0.6475, 0.6441], ["Zr", 0.3208, 0.8191, 0.5536], ["O", 0.7044, 0.3761, 0.9776], ["O", 0.4603, 0.3972, 0.1252], ["O", 0.9408, 0.9976, 0.7911], ["Zr", 0.1603, 0.174, 0.9165], ["Lu", 0.8225, 0.8746, 0.7212], ["O", 0.0587, 0.9278, 0.3528], ["O", 0.6308, 0.8611, 0.1769], ["Zr", 0.8132, 0.7147, 0.4647], ["O", 0.798, 0.5508, 0.8271], ["N", 0.7656, 0.8849, 0.3897], ["Lu", 0.2958, 0.628, 0.8491], ["N", 0.9377, 0.5239, 0.0532], ["O", 0.314, 0.1836, 0.0168], ["N", 0.2727, 0.9357, 0.2009], ["O", 0.6923, 0.3902, 0.5373], ["O", 0.5975, 0.2892, 0.3488], ["O", 0.8352, 0.163, 0.9055], ["O", 0.7313, 0.8888, 0.9093], ["O", 0.255, 0.3453, 0.8494], ["Zr", 0.8814, 0.9925, 0.9779], ["Zr", 0.5893, 0.7968, 0.0065], ["Zr", 0.2178, 0.0427, 0.3359], ["O", 0.9189, 0.2858, 0.563], ["O", 0.3083, 0.5209, 0.004], ["O", 0.3588, 0.1493, 0.2799], ["O", 0.4361, 0.3853, 0.5318], ["Zr", 0.631, 0.5288, 0.8909], ["O", 0.8383, 0.1228, 0.3558], ["Lu", 0.6522, 0.2059, 0.9065], ["O", 0.4419, 0.5782, 0.3484], ["O", 0.2897, 0.9889, 0.4915], ["O", 0.9803, 0.3767, 0.3133], ["O", 0.9544, 0.7566, 0.7861], ["Zr", 0.3079, 0.8065, 0.0919], ["Lu", 0.1194, 0.397, 0.7387], ["N", 0.0948, 0.1967, 0.7492], ["Zr", 0.3723, 0.3563, 0.9776], ["Zr", 0.5426, 0.6862, 0.6821], ["Lu", 0.5439, 0.315, 0.6763], ["O", 0.8313, 0.322, 0.153], ["Zr", 0.5471, 0.7363, 0.3131], ["Zr", 0.8936, 0.3712, 0.9763], ["O", 0.0659, 0.0305, 0.976], ["Lu", 0.0515, 0.6905, 0.6368], ["O", 0.1393, 0.5843, 0.7667], ["O", 0.8982, 0.5958, 0.5718], ["Zr", 0.1766, 0.0778, 0.6323], ["Zr", 0.103, 0.3253, 0.4277], ["O", 0.2526, 0.0355, 0.8048], ["N", 0.5146, 0.6842, 0.8595], ["O", 0.5975, 0.1546, 0.0917], ["O", 0.851, 0.0533, 0.1396], ["Zr", 0.8832, 0.4975, 0.2257], ["Lu", 0.6345, 0.3298, 0.1658], ["O", 0.171, 0.8623, 0.6703], ["O", 0.0392, 0.2679, 0.0218], ["Lu", 0.9601, 0.202, 0.2032], ["O", 0.454, 0.7104, 0.1439], ["Lu", 0.7382, 0.2145, 0.4965], ["Lu", 0.816, 0.4442, 0.6633], ["Zr", 0.9159, 0.987, 0.4531], ["Lu", 0.4217, 0.0725, 0.1213], ["Lu", 0.5906, 0.4657, 0.411], ["Lu", 0.4405, 0.2014, 0.4335], ["O", 0.5537, 0.1524, 0.5713], ["O", 0.5084, 0.131, 0.8132], ["O", 0.4558, 0.8836, 0.6766], ["O", 0.5159, 0.3697, 0.8649], ["Lu", 0.8747, 0.6716, 0.9516], ["O", 0.9264, 0.6565, 0.3227], ["N", 0.4486, 0.9195, 0.9907], ["Zr", 0.4196, 0.9819, 0.8244], ["O", 0.1977, 0.7038, 0.4759], ["N", 0.4737, 0.8217, 0.4431], ["O", 0.2356, 0.432, 0.3418], ["O", 0.724, 0.262, 0.7243], ["Lu", 0.3405, 0.5341, 0.1965], ["O", 0.5794, 0.053, 0.3662], ["O", 0.1002, 0.1755, 0.3181], ["O", 0.1391, 0.4416, 0.5594], ["O", 0.6125, 0.5235, 0.7036], ["Zr", 0.9126, 0.1758, 0.7199], ["O", 0.2344, 0.207, 0.5081], ["O", 0.686, 0.79, 0.6217], ["Zr", 0.7127, 0.9989, 0.2622], ["O", 0.7826, 0.0371, 0.5978], ["O", 0.7052, 0.4972, 0.2485], ["O", 0.6878, 0.6459, 0.0157], ["O", 0.0208, 0.0686, 0.5687], ["O", 0.2389, 0.7841, 0.9276]]}, "run_times": ["r²SCAN and HSE06 on the channel's crystal in our DFT code (8 atoms): 44 s on 16 vCPUs (Intel Xeon).", "melt, quench and vibrations of the glass with PET-MAD, 6 runs (101 atoms): 2,057 to 2,162 s each on 4 vCPUs (AMD EPYC).", "r²SCAN relaxation of the glass in our DFT code, 6 runs (101 atoms): 250 to 1,208 s each on 16 vCPUs (AMD EPYC, Intel Xeon).", "levels of the glass in our DFT code, once with HSE06 and twice with dielectric-dependent PBE0, 6 runs (101 atoms): 399 to 893 s each on 16 vCPUs (AMD EPYC, Intel Xeon).", "melt and quench of the insulator on the channel with PET-MAD, 10 runs (226 atoms): 784 to 1,295 s each on 16 vCPUs (AMD EPYC, Intel Xeon).", "r²SCAN relaxation of the stack in our DFT code, 10 runs (226 atoms): 299 to 647 s each on 16 vCPUs (AMD EPYC)."]}